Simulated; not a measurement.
{"formula": "Y2Ni6Ge3", "space_group": "P-62m", "property": "magnetic ground state among collinear orders", "method": {"name": "r²SCAN", "program": "dft", "known_error": "On metals of V to Ni other than oxides and halides in our tests, it told rightly whether a magnet has a net moment or is an antiferromagnet in 82 of 96, made strong magnets' net moments 14% too large on average, and gave moments to 13 of 22 that have no magnetic order. Its competing phases and elements may have used any of our builds. Put on one zero, their energies agreed within 0.13 meV per atom in nine of ten, but about one magnetic run in fifty ended in another state."}, "notes": ["The moments are spins alone, and a site's is that within a sphere whose radius is about 0.4 of its atom's shortest bond.", "A label such as Ni1 counts that element's sites, in the structure's order.", "Plain r²SCAN's moments in the antiferromagnetic metals that we tested were about right where the measured ones are large, but 1 to 2 μB too high where those are about 2 μB or less. Plain r²SCAN also gives moments, small or large, to many metals that have no magnetic order."], "caution": "Some of these results are doubtful; see the notes after them.", "structure": {"cell": {"a": 6.92, "c": 4.006}, "sites": [["Y", "2c", "1/3", "2/3", 0], ["Ni", "3f", 0.1967, 0, 0], ["Ni", "3g", 0.7206, 0, 0.5], ["Ge", "3g", 0.3767, 0, 0.5]], "relaxed_in": "r²SCAN", "starting_structure": "a calculated one from the Alexandria database"}, "values": {"magnetic_order": "antiferromagnetic", "kind_of_order_is_decided_in_this_method": false, "net_moment_μB_per_formula_unit": 0.0, "site_moments_μB": {"Ni1": [0.18, -0.18], "Ni2": [0.04, -0.04]}, "list_of_orders": [{"order": "the ground state's order (spins opposed in none of the Ni1–Ni1 pairs at 4.01 Å and 2/3 at 5.02 Å)", "energy_meV_per_magnetic_atom": -1.3}, {"order": "spins opposed in all of the Ni1–Ni1 pairs at 4.01 Å and 2/3 at 5.02 Å", "energy_meV_per_magnetic_atom": -0.5}, {"order": "parallel spins (0.1 μB on Ni)", "energy_meV_per_magnetic_atom": 0}, {"order": "no moments", "energy_meV_per_magnetic_atom": 0.3}]}, "ground_state": {"method": "r²SCAN", "program": "dft", "energy_above_hull_meV_per_atom": 90}, "notes_on_the_results": {"notes": ["By their coarse meshes of k-points, the list's energies can be several meV off.", "The magnetic order is undecided, since the lowest states are too close to rank with confidence. One of them has a net moment of 0.4 μB per formula unit, and the values are for another. Spins are parallel out to 4.65 Å, and opposed in 2/3 of the Ni1–Ni1 pairs at 5.02 Å and in 2/3 at 6.42 Å. The spins form (110) layers 1.4 to 2.0 Å apart, two up and two down. Only some starts reach its moments, and DFT often gives such a metal moments that the real one lacks, so this one's may not be real.", "This is the lowest state found from seven collinear starts. The list's distances and energies, per magnetic atom, are from rougher runs with fewer k-points, on the structure relaxed from parallel spins. With the full k-points, and relaxed only where that promised a gain, this state lies 1.4 meV per magnetic atom below parallel spins. Relaxing this order promised next to no gain, so its structure is the one to which the parallel start relaxed. The atoms that count as magnetic here are half of the Ni."]}}